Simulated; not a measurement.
{"material": "A free film of non-polar orthorhombic (Pbcn) Hf0.5Zr0.5O2 with (001) faces, 6 layers of cations thick, at its crystal's own lattice, bare", "series": ["A free film of Hf0.5Zr0.5O2, about 1.5 nm thick, at its crystal's own lattice, bare. What changes is the phase and its face.", "A free film of Hf0.5Zr0.5O2 with faces that come from the fluorite cube's {100}, 6 layers of cations thick, at its crystal's own lattice, bare. What changes is the phase and its face.", "A free film of a compound in the phase non-polar orthorhombic (Pbcn) with (001) faces, 6 layers of cations thick, at its crystal's own lattice, bare. What changes is the compound.", "A free film of non-polar orthorhombic (Pbcn) Hf0.5Zr0.5O2 with (001) faces, at its crystal's own lattice, bare. What changes is the thickness.", "A free film of non-polar orthorhombic (Pbcn) Hf0.5Zr0.5O2 with (001) faces, 6 layers of cations thick, at its crystal's own lattice, with both faces ended alike. What changes is the ending."], "method": "Plane-wave PAW DFT in VASP 6.6.1, with static nuclei and a 600 eV cutoff, on a neutral periodic film of Hf6Zr6O24 with 14 Å of vacuum and a dipole correction. It was cut from the crystal's r²SCAN+rVV10 structure (indexed on a cell of 4.951, 5.693 and 5.207 Å at 90.0°, 90.7° and 90.0°), with a face of 4.951 × 5.693 Å at 90.0°. Hf and Zr fill alternate planes, which cross the film. Energies are on a 2×2 k-mesh that is shifted off Γ. Levels are on a 2×2 one with Γ, which can miss a band's edge, and so are HSE06's energies, as differences from r²SCAN+rVV10's. One-shot HSE06 is HSE06's energy and levels on r²SCAN+rVV10's orbitals, without self-consistency. There is no vibrational energy, substrate or electrode. The learned potential PET-MAD, with an electrostatic term of ours, relaxed 167 arrangements of a face on 1 cut between the layers of cations, with the inside held, and then 10 whole films. It also relaxed 4 starts made from the forms that like films take at another thickness or strain, in a smaller cell or in a like compound, or from its own with Hf and Zr exchanged. With steps from PET-MAD, r²SCAN+rVV10 relaxed 1 structure. No larger cell was searched, and no other phase unless this film or a like one fell into it. Every atom was free, with no symmetry. The other functionals' values are single points on that structure and on its crystal's. By our own marks, a film keeps its phase if at most a twentieth of its middle layers' bonds break, as few are new, and as vectors they lie within 0.35 Å of the crystal's on average. A bond that moves by over 1.2 Å counts as broken.", "known_errors": ["r²SCAN+rVV10's bare surface energies, as means over Wulff shapes, against 17 measured on oxides, nearly all by calorimetry on powders: 28% off on average (our mark is 25%), and 7 are too large in size; the changes between them are 79% off (mark 50%), and 37 of 49 go the right way. This missed our marks. The measurements disagree too: monoclinic ZrO2 has 3.45 J/m² by its heat of solution (Radha et al., 2009), and 1.93 by that of adsorbing water (Drazin and Castro, 2015).", "r²SCAN+rVV10's shifts of the outer atoms, against 18 from diffraction on TiO2, Al2O3, MgO and ZnO: 64% off on average (our mark is 40%), and 12 are too large in size; 16 of 18 have the right sign. This missed our marks.", "The crystals' ionisation energies in HSE06, one-shot or self-consistent, against 9 from photoemission on oxides and GaN: 7% off on average (our mark is 10%), and 3 are too large in size; the changes between them are 71% off (mark 50%), and 24 of 27 go the right way. This missed our marks.", "A search with twice the effort, from another seed, found a lower form, by over 0.02 J/m², in 0 of 40 bare films that keep their phase. The largest gain was 0.00 J/m², or 0% of their mean surface energy.", "The records give the forms so found, but a film with no such start may have missed as much.", "In PBEsol, Quantum ESPRESSO's energies for each area differ from VASP's by 1.1% on average, in 82 of our bare films.", "On average over the 306 of our bare Hf0.5Zr0.5O2 films that had both, one-shot HSE06 differs from self-consistent HSE06 by 0.2% in the energy for each area, +0.05 eV (+0.6%) in the ionisation energy and +0.13 eV (+2.4%) in the gap."], "thickness_at_the_crystal's_density_nm": 1.56, "r²SCAN+rVV10_phase": "Of the 36 bonds that its middle has as cut, it has broken 0, and it has made 0 new. As vectors they lie 0.07 Å from the crystal's. The coordination there is 5.8. So it keeps its phase.", "energies": {"about": "The film's energy over that of its crystal, for the area of its two faces, so it's their mean.", "surface_energy_J_per_m2": {"r²SCAN+rVV10": 1.936, "r²SCAN": 1.717, "PBEsol": 1.596, "LDA": 1.802, "one-shot HSE06": 1.585, "HSE06": 1.581, "spread_as_percent_of_the_main_value": 18}, "the_compound's_usual_phase": "monoclinic (P2₁/c)", "the_film's_energy_over_that_phase's_crystal_meV_per_cation": {"r²SCAN+rVV10": 699.4, "r²SCAN": 610.9, "PBEsol": 614.4, "LDA": 722.7, "one-shot HSE06": 547.2, "HSE06": 548.1}, "its_own_crystal's_part_of_that_meV_per_cation": {"r²SCAN+rVV10": 131.8, "r²SCAN": 107.5, "PBEsol": 146.6, "LDA": 194.3, "one-shot HSE06": 82.6, "HSE06": 84.5}}, "r²SCAN+rVV10_stress": {"about": "The film's stress beyond its crystal's, as the mean of its two faces. It's positive where a face would shrink, and x is along the cell's first axis.", "surface_stress_N_per_m": {"xx": 1.17, "yy": -1.58, "xy": -0.01}}, "levels_eV": {"the_top's_vacuum_over_the_bottom's": {"r²SCAN+rVV10": 0.0, "r²SCAN": 0.0, "PBEsol": 0.0, "LDA": 0.0, "HSE06": 0.0}, "about_the_edges": "Against the vacuum beside each face. The film's own edges are its last filled and first empty levels, wherever in the film they lie. The crystal's edges are those of the bulk, placed by the mean potential at the middle layers' cations, so they leave out surface states and confinement.", "the_film's_own_edges": {"r²SCAN+rVV10": {"top": {"ionisation_energy": 6.85, "electron_affinity": 2.75}, "bottom": {"ionisation_energy": 6.85, "electron_affinity": 2.75}, "gap": 4.1}, "one-shot HSE06": {"top": {"ionisation_energy": 7.61, "electron_affinity": 2.38}, "bottom": {"ionisation_energy": 7.6, "electron_affinity": 2.38}, "gap": 5.23}, "HSE06": {"top": {"ionisation_energy": 7.57, "electron_affinity": 2.44}, "bottom": {"ionisation_energy": 7.57, "electron_affinity": 2.44}, "gap": 5.13}}, "the_crystal's_edges": {"r²SCAN+rVV10": {"top": {"ionisation_energy": 7.5, "electron_affinity": 2.41}, "bottom": {"ionisation_energy": 7.5, "electron_affinity": 2.41}, "gap": 5.09}, "one-shot HSE06": {"top": {"ionisation_energy": 8.26, "electron_affinity": 1.95}, "bottom": {"ionisation_energy": 8.25, "electron_affinity": 1.94}, "gap": 6.31}, "HSE06": {"top": {"ionisation_energy": 8.25, "electron_affinity": 2.03}, "bottom": {"ionisation_energy": 8.25, "electron_affinity": 2.03}, "gap": 6.22}}}, "r²SCAN+rVV10_structure": {"about": "Coordinations are Hoppe's effective ones, with their weighted bond lengths. An anion's charge is Bader's, with its hydrogens'. A face's anions are those down to 1.2 Å under its outer layer of cations.", "space_group_within_0.05_A": "P-1", "its_cut_leaves_two_like_faces": true, "the_crystal": {"coordination": 5.8, "bond_A": 2.089, "bader_charge_e": 2.68, "anions": ["8 O on 3 cations at 2.10 Å, -1.34 e"]}, "layers_of_cations_from_the_top": {"coordination": [4.6, 5.8, 5.8, 5.8, 5.8, 4.6], "bond_A": [2.024, 2.084, 2.09, 2.09, 2.084, 2.024], "bader_charge_e": [2.6, 2.67, 2.68, 2.68, 2.67, 2.6]}, "spacings_between_them_A": [2.564, 2.64, 2.575, 2.64, 2.565], "their_changes_from_the_crystal's_percent": [-1.5, 1.4, -1.1, 1.4, -1.5], "each_face's_anions_and_any_foreign_ones_inside": {"top": ["2 O on 2 cations at 1.97 Å, -1.26 e", "2 O on 3 cations at 2.15 Å, -1.37 e"], "bottom": ["2 O on 2 cations at 1.97 Å, -1.26 e", "2 O on 3 cations at 2.15 Å, -1.37 e"]}, "cell_A": [[4.951, 0.0, 0.0], [0.0, 5.693, 0.0], [0.0, 0.0, 28.7]], "fractional_positions": {"O": "0.1807 0.0640 0.7568; 0.1565 0.5654 0.7565; 0.6390 0.6088 0.6995; 0.7090 0.1053 0.6987; 0.2038 0.3736 0.6651; 0.1415 0.8730 0.6650; 0.6552 0.3885 0.6045; 0.7002 0.8907 0.6034; 0.1476 0.1014 0.5777; 0.2078 0.6015 0.5766; 0.6633 0.5991 0.5140; 0.7038 0.0974 0.5128; 0.1634 0.9025 0.4872; 0.2040 0.4008 0.4859; 0.6596 0.3984 0.4234; 0.7196 0.8985 0.4223; 0.1671 0.1092 0.3966; 0.2121 0.6113 0.3955; 0.7258 0.1269 0.3350; 0.6635 0.6263 0.3349; 0.1583 0.8945 0.3013; 0.2284 0.3910 0.3005; 0.7110 0.4345 0.2435; 0.6864 0.9359 0.2432", "Zr": "0.3791 0.3193 0.7270; 0.4427 0.6698 0.6367; 0.4215 0.3092 0.5447; 0.4458 0.6907 0.4553; 0.4247 0.3301 0.3633; 0.4882 0.6805 0.2730", "Hf": "0.9599 0.8202 0.7254; 0.9106 0.1678 0.6370; 0.9384 0.8149 0.5451; 0.9289 0.1850 0.4549; 0.9567 0.8320 0.3630; 0.9074 0.1796 0.2746"}}, "run_times": ["a crystal's r²SCAN+rVV10 relaxation in VASP, with steps from PET-MAD, 2 runs (12 atoms): 255 to 441 s each on 16 vCPUs (AMD EPYC).", "a search of the faces with the learned potential PET-MAD, 2 runs (36 atoms): 109 to 221 s each on 16 vCPUs (AMD EPYC, Intel Xeon).", "a film's r²SCAN+rVV10 relaxation in VASP, with steps from PET-MAD (36 atoms): 571 s on 16 vCPUs (AMD EPYC).", "relaxations with the learned potential PET-MAD (36 atoms): 36 s on 8 vCPUs (AMD EPYC).", "a film's single points in VASP, in r²SCAN+rVV10, r²SCAN, PBEsol and the LDA, with Bader's charges by critic2 (36 atoms): 783 s on 16 vCPUs (AMD EPYC).", "a film's one-shot HSE06 single point in VASP, after one in r²SCAN+rVV10 (36 atoms): 295 s on 16 vCPUs (AMD EPYC).", "a film's HSE06 single point in VASP, after one in r²SCAN+rVV10 (36 atoms): 2,140 s on 32 vCPUs (AMD EPYC).", "a crystal's single points in VASP, in r²SCAN+rVV10, r²SCAN, PBEsol and the LDA, with Bader's charges by critic2 (12 atoms): 205 s on 8 vCPUs (AMD EPYC).", "a crystal's one-shot HSE06 single point in VASP, after one in r²SCAN+rVV10, 3 runs (12 atoms): 136 to 210 s each on 8 vCPUs (AMD EPYC).", "a crystal's HSE06 single point in VASP, after one in r²SCAN+rVV10 (12 atoms): 806 s on 16 vCPUs (AMD EPYC).", "a crystal's single points in VASP, in r²SCAN+rVV10, r²SCAN, PBEsol and the LDA, with Bader's charges by critic2, 2 runs (12 atoms): 227 to 322 s each on 16 vCPUs (AMD EPYC).", "a crystal's HSE06 single point in VASP, after one in r²SCAN+rVV10, 2 runs (12 atoms): 929 to 1,137 s each on 32 vCPUs (AMD EPYC)."]}